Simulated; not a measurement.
{"material": "amorphous SiO₂/largely crystalline HfO₂ with an oxide layer of 75% Sr and 25% Mg", "family": "dipole layers between amorphous silica and largely crystalline hafnia", "design": {"dopant": "Mg", "codopant": "Sr", "share": 75}, "added_cations_1e14_per_cm2": {"Mg": 1.81, "Sr": 5.44}, "method": "Learned potentials made this structure. NEP89 quenched the two films, and PET-MAD relaxed them, and then, with every mass set to 25 u, melted the middle of the stack at 5000 K, held it at 3200 K for 4.5 ps, cooled it to 1400 K in 9 ps and then to 100 K, and relaxed it. r²SCAN at 500 eV (PAW, Γ point, dipole correction) then relaxed it for up to 12 steps, towards 0.12 eV/Å. Atoms tagged 0 stayed where the potentials put them, and those tagged 2 moved as one body. The undoped stacks' and crystalline oxides' values were calculated beforehand in the DFT code, with the same PAW files. A threshold shift is the vacuum step of a blank, which is the same stack with a layer of HfO₂, less this stack's.", "check_against_measurements": "This method missed its check: for six elements, differences between mean shifts were 0.32 V off, where 0.25 was allowed and predicting no change gives 0.44. That supports a large change's direction, and not its size. The other quantities are unchecked. Measured with Sr alone, in other stacks: the most negative of five caps of unknown dose (Kirsch et al., Applied Physics Letters, 2008), whose shifts were 0.25 to 0.6 V in size (Sivasubramani et al., VLSI Symposium 2007).", "limits": "There is no silicon channel, gate metal or fixed charge, and the layer was put at the interface by hand. The potentials have no explicit long-range electrostatics. PET-MAD's energies favour large dipoles more than r²SCAN's do, so it probably exaggerates differences between layers. The slab's free faces can set its gap. The melt's height is fixed by an assumed volume for each oxide, which the added thickness mostly repeats.", "note": "This is one small glass. Its step scatters from glass to glass by 0.6 to 1.2 V, depending on the layer, so only the mean of many is a prediction. A state's shares are as the DFT code divides it among the atoms, and another division would give other shares.", "zero_of_the_shifts": "The blank only adds HfO₂ to HfO₂, which should shift nothing, yet its vacuum step lies 0.26 ± 0.05 V from that of the stack with no layer, for an unknown cause. So the zero of these shifts is unsure by about that much, and those from the blank were mostly more negative than the measured ones.", "threshold_shift_of_all_cells_V": {"mean": -1.016, "standard_error": 0.078, "cells": 127, "mean_from_the_stack_with_no_layer": -0.744}, "r2SCAN": {"vacuum_step_hafnia_less_silica_eV": -0.931, "slab_gap_eV": 3.965, "highest_filled_state_shares": {"Si": 0.04, "O": 0.94, "Hf": 0.0, "Sr": 0.02, "Mg": 0.0}, "lowest_empty_state_shares": {"Si": 0.06, "O": 0.63, "Hf": 0.11, "Sr": 0.18, "Mg": 0.02}, "threshold_shift_V": -0.613, "largest_force_left_eV_per_angstrom": 0.111, "dopants": {"Mg": {"effective_coordination_number": 4.08, "oxygen_bond_angstrom": 2.03, "share_of_its_oxygens_on_Si": 0.67, "share_of_its_oxygens_on_Hf": 0.44}, "Sr": {"effective_coordination_number": 4.68, "oxygen_bond_angstrom": 2.484, "share_of_its_oxygens_on_Si": 0.55, "share_of_its_oxygens_on_Hf": 0.5}}, "Si_O_Si_bridges": 42, "oxygens_on_one_Si": 12, "O_O_bonds": 0}, "structure_from_the_learned_potentials": {"cell_angstrom": [10.5, 10.5, 29.0], "elements": "Si O Si Si Si O O O O Si O O Si O O O O O Si O O Si O O Si Si O Si O Si O O O O Si O O Si O Si O O O Si Si O Si Si Si O Si O O O Si O O O O O O O O Si O O O O O Si O O Hf O Hf O O O O O O Hf O O O Hf Hf O Hf O O Hf Hf Hf O O Hf O Hf O O Hf Hf Hf O Hf O O O Hf O O Hf Hf Hf O O O O O O Hf O O Hf O O O O O O O O O O Hf O O Hf Hf O O O O O O O Sr Sr Sr O O Sr O Sr O Mg Sr O Mg", "tags": "0000100111000100000111001101100111011011100001101100001110011011110010002212121222122121222221112111211221222211221221211221112222211111121111111111111111111111", "positions_angstrom": [[8.664, 9.329, 6.346], [10.185, 8.838, 6.285], [7.684, 6.596, 6.199], [7.259, 2.282, 8.625], [7.976, 9.502, 12.76], [2.057, 10.131, 6.267], [5.978, 1.662, 7.831], [2.476, 5.862, 11.398], [4.711, 6.931, 12.396], [2.729, 2.333, 9.242], [9.453, 3.037, 5.352], [3.985, 9.291, 7.742], [4.941, 5.082, 6.372], [10.262, 0.101, 9.504], [10.035, 4.465, 7.601], [1.264, 8.725, 8.331], [8.048, 9.364, 7.866], [1.68, 3.224, 8.398], [7.469, 8.053, 8.666], [3.743, 9.352, 12.656], [3.64, 7.396, 9.802], [2.178, 9.603, 12.331], [6.226, 5.941, 5.856], [8.746, 0.332, 5.736], [5.233, 4.337, 9.266], [3.957, 6.437, 11.11], [8.416, 2.32, 7.51], [9.089, 0.764, 10.422], [4.177, 3.107, 9.557], [5.539, 1.998, 6.286], [4.389, 0.881, 6.015], [10.425, 6.182, 12.26], [10.468, 8.149, 10.575], [7.727, 1.268, 9.755], [3.386, 0.126, 7.056], [2.324, 2.061, 10.784], [0.452, 4.893, 10.038], [2.026, 5.938, 6.22], [8.688, 10.186, 11.508], [5.093, 9.88, 11.822], [6.738, 3.7, 9.251], [6.88, 1.986, 5.363], [7.811, 8.13, 5.598], [4.512, 8.522, 9.044], [0.859, 4.606, 8.515], [9.67, 2.029, 11.246], [5.404, 3.912, 13.883], [1.22, 8.806, 6.709], [1.022, 5.232, 11.51], [5.042, 5.295, 10.535], [9.922, 4.499, 5.972], [8.8, 5.603, 5.577], [1.813, 5.718, 7.821], [5.887, 7.891, 8.525], [10.328, 7.792, 12.141], [1.128, 3.98, 12.492], [5.246, 0.932, 12.152], [4.932, 5.23, 7.976], [3.539, 5.602, 5.754], [1.958, 9.722, 10.715], [1.748, 0.453, 13.067], [0.9, 5.006, 5.456], [4.901, 9.592, 10.245], [0.731, 9.296, 9.732], [7.808, 7.866, 10.194], [8.906, 8.122, 12.906], [4.967, 3.49, 6.062], [1.839, 7.519, 5.967], [1.123, 8.461, 12.898], [8.409, 1.913, 5.939], [7.998, 6.759, 7.814], [3.024, 1.074, 8.3], [6.236, 5.282, 22.122], [7.348, 3.532, 21.831], [4.902, 0.001, 19.501], [10.07, 0.03, 21.634], [6.087, 0.211, 17.87], [7.679, 1.783, 23.645], [0.651, 3.59, 17.809], [4.87, 1.779, 23.597], [10.068, 3.525, 21.63], [3.572, 0.029, 23.22], [6.481, 8.643, 16.011], [2.1, 0.028, 21.828], [7.35, 0.034, 21.832], [0.767, 2.035, 12.366], [0.985, 1.779, 22.111], [5.798, 5.216, 19.983], [0.986, 8.779, 22.113], [2.428, 8.78, 23.643], [2.427, 1.782, 23.637], [8.824, 3.529, 23.218], [0.986, 5.278, 22.112], [9.858, 3.573, 19.447], [8.824, 1.722, 19.345], [0.821, 0.477, 17.736], [6.237, 8.783, 22.12], [3.947, 3.628, 13.185], [9.979, 6.943, 19.446], [0.664, 5.24, 19.959], [4.82, 0.032, 21.638], [4.632, 7.27, 19.512], [1.862, 5.397, 18.028], [8.824, 0.032, 23.22], [7.681, 5.28, 23.648], [2.047, 2.067, 18.085], [10.122, 1.78, 23.59], [4.871, 5.281, 23.596], [2.099, 7.029, 21.83], [6.234, 1.782, 22.121], [6.212, 8.805, 19.938], [3.027, 3.838, 18.802], [3.573, 7.028, 23.222], [3.57, 3.529, 23.221], [10.174, 0.095, 19.343], [10.067, 7.028, 21.63], [4.87, 8.779, 23.593], [3.858, 8.994, 18.846], [2.427, 5.279, 23.642], [8.796, 9.786, 18.061], [6.095, 1.824, 19.986], [8.826, 7.03, 23.221], [7.68, 8.786, 23.647], [0.787, 1.876, 19.968], [4.71, 3.343, 19.596], [2.984, 6.43, 19.231], [4.819, 7.03, 21.637], [10.122, 5.277, 23.587], [4.819, 3.53, 21.638], [2.099, 3.531, 21.825], [10.122, 8.775, 23.589], [8.64, 5.259, 19.922], [0.354, 8.762, 19.953], [5.752, 6.842, 17.894], [3.611, 1.496, 19.288], [7.066, 8.738, 17.84], [3.033, 2.377, 16.411], [7.348, 7.033, 21.837], [7.356, 1.969, 17.988], [7.22, 5.362, 18.512], [10.496, 2.182, 14.156], [8.262, 7.121, 18.293], [5.819, 3.539, 17.885], [0.417, 6.721, 17.755], [2.909, 5.364, 16.343], [6.405, 9.102, 12.511], [5.321, 5.059, 15.037], [1.843, 3.806, 14.866], [9.869, 0.108, 15.782], [8.092, 2.505, 13.932], [7.97, 1.505, 16.238], [8.089, 10.464, 14.014], [7.028, 6.38, 11.869], [6.642, 4.13, 12.866], [4.564, 7.1, 15.515], [8.365, 3.808, 17.918], [4.543, 3.712, 16.344], [5.872, 0.309, 15.191], [5.72, 2.63, 14.874], [4.135, 2.424, 11.7]]}, "structure_after_r2SCAN": {"cell_angstrom": [10.5, 10.5, 29.0], "elements": "Si O Si Si Si O O O O Si O O Si O O O O O Si O O Si O O Si Si O Si O Si O O O O Si O O Si O Si O O O Si Si O Si Si Si O Si O O O Si O O O O O O O O Si O O O O O Si O O Hf O Hf O O O O O O Hf O O O Hf Hf O Hf O O Hf Hf Hf O O Hf O Hf O O Hf Hf Hf O Hf O O O Hf O O Hf Hf Hf O O O O O O Hf O O Hf O O O O O O O O O O Hf O O Hf Hf O O O O O O O Sr Sr Sr O O Sr O Sr O Mg Sr O Mg", "tags": "0000100111000100000111001101100111011011100001101100001110011011110010002212121222122121222221112111211221222211221221211221112222211111121111111111111111111111", "positions_angstrom": [[8.664, 9.329, 6.346], [10.185, 8.838, 6.285], [7.684, 6.596, 6.199], [7.259, 2.282, 8.625], [8.021, 9.596, 12.741], [2.057, 10.131, 6.267], [5.978, 1.662, 7.831], [2.482, 5.958, 11.434], [4.755, 6.982, 12.382], [2.755, 2.348, 9.229], [9.453, 3.037, 5.352], [3.985, 9.291, 7.742], [4.941, 5.082, 6.372], [10.28, 0.123, 9.444], [10.035, 4.465, 7.601], [1.264, 8.725, 8.331], [8.048, 9.364, 7.866], [1.68, 3.224, 8.398], [7.469, 8.053, 8.666], [3.771, 9.364, 12.628], [3.638, 7.41, 9.803], [2.209, 9.644, 12.313], [6.226, 5.941, 5.856], [8.746, 0.332, 5.736], [5.254, 4.359, 9.269], [3.98, 6.47, 11.117], [8.416, 2.32, 7.51], [9.13, 0.789, 10.389], [4.2, 3.125, 9.515], [5.539, 1.998, 6.286], [4.389, 0.881, 6.015], [10.438, 6.23, 12.269], [10.487, 8.174, 10.578], [7.745, 1.286, 9.762], [3.386, 0.126, 7.056], [2.384, 2.081, 10.778], [0.47, 4.946, 10.03], [2.026, 5.938, 6.22], [8.767, 10.179, 11.453], [5.116, 9.916, 11.803], [6.75, 3.711, 9.23], [6.88, 1.986, 5.363], [7.811, 8.13, 5.598], [4.512, 8.522, 9.044], [0.859, 4.606, 8.515], [9.738, 2.042, 11.21], [5.541, 4.061, 13.735], [1.22, 8.806, 6.709], [1.04, 5.296, 11.498], [5.036, 5.315, 10.534], [9.922, 4.499, 5.972], [8.8, 5.603, 5.577], [1.813, 5.718, 7.821], [5.887, 7.891, 8.525], [10.347, 7.846, 12.151], [1.183, 4.018, 12.432], [5.242, 0.969, 12.128], [4.932, 5.23, 7.976], [3.539, 5.602, 5.754], [1.958, 9.775, 10.703], [1.806, 0.49, 13.069], [0.9, 5.006, 5.456], [4.922, 9.602, 10.23], [0.736, 9.321, 9.722], [7.827, 7.876, 10.182], [8.938, 8.202, 12.928], [4.967, 3.49, 6.062], [1.839, 7.519, 5.967], [1.155, 8.507, 12.888], [8.409, 1.913, 5.939], [7.998, 6.759, 7.814], [3.024, 1.074, 8.3], [6.445, 5.58, 21.941], [7.557, 3.83, 21.65], [5.096, 0.284, 19.333], [10.278, 0.328, 21.453], [6.272, 0.478, 17.694], [7.888, 2.081, 23.464], [0.868, 3.87, 17.606], [5.079, 2.077, 23.416], [10.277, 3.823, 21.448], [3.781, 0.327, 23.039], [6.668, 8.887, 15.853], [2.309, 0.326, 21.647], [7.558, 0.332, 21.651], [0.84, 2.071, 12.321], [1.193, 2.077, 21.93], [6.018, 5.505, 19.809], [1.195, 9.077, 21.932], [2.637, 9.078, 23.462], [2.636, 2.08, 23.455], [9.033, 3.827, 23.037], [1.195, 5.576, 21.93], [10.076, 3.861, 19.262], [9.039, 2.019, 19.185], [1.013, 0.748, 17.569], [6.446, 9.081, 21.939], [4.053, 3.763, 13.106], [10.207, 7.236, 19.256], [0.887, 5.53, 19.763], [5.029, 0.33, 21.456], [4.838, 7.547, 19.337], [2.08, 5.669, 17.839], [9.032, 0.33, 23.039], [7.89, 5.578, 23.466], [2.254, 2.327, 17.934], [10.331, 2.078, 23.409], [5.079, 5.579, 23.415], [2.307, 7.327, 21.648], [6.443, 2.08, 21.94], [6.419, 9.096, 19.752], [3.246, 4.109, 18.6], [3.782, 7.326, 23.04], [3.779, 3.827, 23.039], [10.38, 0.38, 19.177], [10.276, 7.326, 21.449], [5.079, 9.077, 23.412], [4.033, 9.277, 18.73], [2.636, 5.577, 23.461], [8.974, 10.073, 17.944], [6.302, 2.112, 19.804], [9.035, 7.328, 23.04], [7.889, 9.084, 23.466], [1.0, 2.177, 19.785], [4.921, 3.635, 19.421], [3.216, 6.682, 19.04], [5.028, 7.328, 21.456], [10.331, 5.575, 23.405], [5.028, 3.828, 21.457], [2.308, 3.829, 21.644], [10.331, 9.073, 23.408], [8.863, 5.546, 19.74], [0.572, 9.05, 19.772], [5.966, 7.125, 17.728], [3.816, 1.783, 19.136], [7.258, 8.997, 17.677], [3.243, 2.579, 16.254], [7.557, 7.331, 21.656], [7.559, 2.247, 17.85], [7.44, 5.649, 18.341], [10.612, 2.281, 14.113], [8.485, 7.404, 18.114], [6.031, 3.818, 17.716], [0.646, 7.014, 17.567], [3.125, 5.581, 16.146], [6.452, 9.176, 12.489], [5.564, 5.284, 14.81], [1.961, 3.97, 14.78], [10.035, 0.312, 15.649], [8.226, 2.684, 13.858], [8.163, 1.749, 16.111], [8.154, 10.644, 13.919], [7.077, 6.465, 11.891], [6.74, 4.172, 12.656], [4.75, 7.324, 15.235], [8.58, 4.085, 17.743], [4.724, 3.984, 16.196], [5.944, 0.538, 15.129], [5.867, 2.837, 14.778], [4.2, 2.497, 11.674]]}, "run_times": ["melt and quench of 2 cells with the learned potential PET-MAD, 64 runs (160 atoms): 2,063 to 6,401 s each on 4 vCPUs (AMD EPYC, Intel Xeon).", "r²SCAN relaxation, 127 runs (160 atoms): 87 to 799 s each on 16 vCPUs (AMD EPYC, Intel Xeon).", "HSE06 single point, 4 runs (160 atoms): 402 to 529 s each on 16 vCPUs (AMD EPYC)."]}